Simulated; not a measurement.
{"formula": "Sc2SnC", "space_group": "P6_3/mmc", "property": "orbital make-up of the electronic states", "method": {"name": "r²SCAN, with Löwdin's projections of the states", "program": "our DFT code", "known_error": "In our tests on 61 crystals, our DFT code and VASP agreed within 0.05 eV on a centre and 1 point on a share nine times in ten, but another choice of orbitals often changes a share by 10 to 60% of itself, and typically moves a centre by 0.1 eV, or by 0.3 for an early metal's d and 0.7 for a metal's p."}, "notes": ["Our DFT code projects the states on free atoms' orbitals, made orthogonal by Löwdin's method, and our own script averages over energy, so counts and shares are approximate.", "A shell's centre is the mean energy of the middle 80% of its filled states, over all its element's atoms, and its marks are the means around their 10% and 90% points. Its count includes its share of the bonds, so a formally empty shell has one too.", "Energies are from the Fermi level, and states are counted down to −17 eV. A shell may have gaps between its marks, so its centre is a mean and needn't be a level. Weight in a distant band can pull a mark far out, and the centre too.", "Densities of states are of both spins, and are converged to about 5%, except beside narrow peaks and in dips. Those at the Fermi level are averaged over about 0.1 eV, so beside a steep edge they take in its tail.", "The rest of the states lies in shells that aren't named, such as most elements' outer s, or in no orbital, as between the atoms. Most metals' empty p shells aren't projected on, so their neighbours' counts and shares take in part of that weight.", "The d shell of Sc is wide enough to take in part of the neighbours' states, so its weight in the filled states and at the Fermi level can be too high.", "These states are calculated without spin–orbit coupling, which would split Sn 5p."], "values": {"filled_shells": {"Sc 3d": {"electrons_per_atom": 1.7, "centre_eV": null, "lower_mark_eV": null, "upper_mark_eV": -0.9}, "Sn 5s": {"electrons_per_atom": 1.5, "centre_eV": -7.11, "lower_mark_eV": -9.4, "upper_mark_eV": -3.2}, "Sn 5p": {"electrons_per_atom": 2.9, "centre_eV": -2.39, "lower_mark_eV": null, "upper_mark_eV": -0.9}, "C 2p": {"electrons_per_atom": 3.5, "centre_eV": -2.19, "lower_mark_eV": -3.5, "upper_mark_eV": -1.4}}, "states_at_the_fermi_level_per_eV_per_atom": 0.41, "mean_states_per_eV_per_atom_in_ranges_from_the_fermi_level": {"−1.5 to 0 eV": 0.45, "−0.3 to 0 eV": 0.22, "0 to 0.3 eV": 0.48, "0 to 1.5 eV": 0.4}, "shares_at_the_fermi_level_percent": {"Sc 3d": 76, "Sn 5p": 18, "Sn 5s": 2, "C 2p": 1, "the rest": 4}, "states_at_the_fermi_level_per_eV_per_atom_of_its_element": {"Sc 3d": 0.62, "Sn 5s": 0.028, "Sn 5p": 0.29, "C 2p": 0.015}}, "structure": {"cell": {"a": 3.378, "c": 14.766}, "sites": [["Sc", "4f", "1/3", "2/3", 0.5819], ["Sn", "2c", "1/3", "2/3", 0.25], ["C", "2a", 0, 0, 0]], "relaxed_in": "r²SCAN", "starting_structure": "a calculated one, made by putting other elements into a structure from the Materials Project or the Crystallography Open Database and relaxing it with the learned potential PET-OMat"}, "ground_state": {"method": "r²SCAN", "program": "our DFT code", "energy_above_hull_meV_per_atom": 0, "magnetic_order": "none"}, "notes_on_the_results": {"notes": ["Part of Sc 3d lies far down, among the s bands, which pull its lower mark down to −7.3 eV, and can pull its centre too, which comes out at −2.30 eV, so neither is given as a value.", "Part of Sn 5p lies far down, among the s bands, which pull its lower mark down to −6.3 eV, so that isn't given as a value.", "Within 1.5 eV of the Fermi level the density of states, per eV and atom and averaged over about 0.1 eV, is highest (1.47) at the lower end of that range. Within 1.5 eV of the Fermi level it is lowest (0.14) at −0.60 eV."]}, "run_times": {"this_property": ["Our DFT code, r²SCAN single point with density of states (8 atoms, 432 k-points, 2,420-point k-mesh for the density of states): 28 s on 4 vCPUs (AMD EPYC)."]}}